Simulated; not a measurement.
{"formula": "YAu8Ga2", "space_group": "C2/m", "property": "orbital make-up of the electronic states", "method": {"name": "r²SCAN, with Löwdin's projections of the states", "program": "our DFT code", "known_error": "In our tests on 61 crystals, our DFT code and VASP agreed within 0.05 eV on a centre and 1 point on a share nine times in ten, but another choice of orbitals often changes a share by 10 to 60% of itself, and typically moves a centre by 0.1 eV, or by 0.3 for an early metal's d and 0.7 for a metal's p."}, "notes": ["Our DFT code projects the states on free atoms' orbitals, made orthogonal by Löwdin's method, and our own script averages over energy, so counts and shares are approximate.", "A shell's centre is the mean energy of the middle 80% of its filled states, over all its element's atoms, and its marks are the means around their 10% and 90% points. Its count includes its share of the bonds, so a formally empty shell has one too.", "Energies are from the Fermi level, and states are counted down to −12 eV, or −17 for Y 4d, Ga 4s and Ga 4p. A shell may have gaps between its marks, so its centre is a mean and needn't be a level. Weight in a distant band can pull a mark far out, and the centre too.", "Densities of states are of both spins, and are converged to about 5%, except beside narrow peaks and in dips. Those at the Fermi level are averaged over about 0.1 eV, so beside a steep edge they take in its tail.", "The rest of the states lies in shells that aren't named, such as most elements' outer s, or in no orbital, as between the atoms. Most metals' empty p shells aren't projected on, so their neighbours' counts and shares take in part of that weight.", "The d shell of Y is wide enough to take in part of the neighbours' states, so its weight in the filled states and at the Fermi level can be too high.", "These states are calculated without spin–orbit coupling, which would split Au 5d."], "structure": {"cell": {"a": 14.143, "b": 4.226, "c": 7.806, "beta": 119.08}, "sites": [["Y", "2a", 0, 0, 0], ["Au", "4i", 0.097, 0, 0.4701], ["Au", "4i", 0.1831, 0, 0.8946], ["Au", "4i", 0.3344, 0, 0.7057], ["Au", "4i", 0.4594, 0, 0.2535], ["Ga", "4i", 0.2793, 0, 0.293]], "relaxed_in": "r²SCAN", "starting_structure": "a calculated one from the Alexandria database"}, "values": {"filled_shells": {"Y 4d": {"electrons_per_atom": 2.1, "centre_eV": -3.17, "lower_mark_eV": -6.5, "upper_mark_eV": -0.4}, "Au 5d": {"electrons_per_atom": 9.7, "centre_eV": -4.78, "lower_mark_eV": -6.5, "upper_mark_eV": -3.1}, "Ga 4s": {"electrons_per_atom": 1.4, "centre_eV": -6.75, "lower_mark_eV": -9.7, "upper_mark_eV": -1.1}, "Ga 4p": {"electrons_per_atom": 2.5, "centre_eV": -4.2, "lower_mark_eV": -7.5, "upper_mark_eV": -0.7}}, "states_at_the_fermi_level_per_eV_per_atom": 0.27, "mean_states_per_eV_per_atom_in_ranges_from_the_fermi_level": {"−1.5 to 0 eV": 0.32, "−0.3 to 0 eV": 0.28, "0 to 0.3 eV": 0.28, "0 to 1.5 eV": 0.34}, "shares_at_the_fermi_level_percent": {"Ga 4p": 26, "Au 5d": 19, "Y 4d": 17, "Ga 4s": 7, "the rest": 32}, "states_at_the_fermi_level_per_eV_per_atom_of_its_element": {"Y 4d": 0.5, "Au 5d": 0.072, "Ga 4s": 0.1, "Ga 4p": 0.38}}, "ground_state": {"method": "r²SCAN", "program": "our DFT code", "energy_above_hull_meV_per_atom": 39, "magnetic_order": "none"}, "notes_on_the_results": {"notes": ["Within 1.5 eV of the Fermi level the density of states, per eV and atom and averaged over about 0.1 eV, is highest (0.48) at the upper end of that range. Within 1.5 eV of the Fermi level it is lowest (0.25) at +0.45 eV."]}, "run_times": {"this_property": ["Our DFT code, r²SCAN single point with density of states (11 atoms, 405 k-points, 2,890-point k-mesh for the density of states): 94 s on 16 vCPUs (AMD EPYC)."]}}